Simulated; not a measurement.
{"material": "amorphous SiO₂/largely crystalline HfO₂ with an oxide layer of 75% Ga and 25% Be", "family": "dipole layers between amorphous silica and largely crystalline hafnia", "design": {"dopant": "Be", "codopant": "Ga", "share": 75}, "added_cations_1e14_per_cm2": {"Be": 1.81, "Ga": 5.44}, "method": "Learned potentials made this structure. NEP89 quenched the two films, and PET-MAD relaxed them, and then, with every mass set to 25 u, melted the middle of the stack at 5000 K, held it at 3200 K for 4.5 ps, cooled it to 1400 K in 9 ps and then to 100 K, and relaxed it. r²SCAN at 500 eV (PAW, Γ point, dipole correction) then relaxed it for up to 12 steps, towards 0.12 eV/Å. Atoms tagged 0 stayed where the potentials put them, and those tagged 2 moved as one body. The undoped stacks' and crystalline oxides' values were calculated beforehand in the DFT code, with the same PAW files. A threshold shift is the vacuum step of a blank, which is the same stack with a layer of HfO₂, less this stack's.", "check_against_measurements": "This method missed its check: for six elements, differences between mean shifts were 0.32 V off, where 0.25 was allowed and predicting no change gives 0.44. That supports a large change's direction, and not its size. The other quantities are unchecked. No measured shift was compared for Be. No measured shift was compared for Ga.", "limits": "There is no silicon channel, gate metal or fixed charge, and the layer was put at the interface by hand. The potentials have no explicit long-range electrostatics. PET-MAD's energies favour large dipoles more than r²SCAN's do, so it probably exaggerates differences between layers. The slab's free faces can set its gap. The melt's height is fixed by an assumed volume for each oxide, which the added thickness mostly repeats.", "note": "This is one small glass. Its step scatters from glass to glass by 0.6 to 1.2 V, depending on the layer, so only the mean of many is a prediction. A state's shares are as the DFT code divides it among the atoms, and another division would give other shares.", "zero_of_the_shifts": "The blank only adds HfO₂ to HfO₂, which should shift nothing, yet its vacuum step lies 0.26 ± 0.05 V from that of the stack with no layer, for an unknown cause. So the zero of these shifts is unsure by about that much, and those from the blank were mostly more negative than the measured ones.", "threshold_shift_of_all_cells_V": {"mean": 0.163, "standard_error": 0.08, "cells": 128, "mean_from_the_stack_with_no_layer": 0.428}, "r2SCAN": {"vacuum_step_hafnia_less_silica_eV": -1.847, "slab_gap_eV": 3.871, "highest_filled_state_shares": {"O": 0.95, "Si": 0.04, "Hf": 0.0, "Be": 0.0, "Ga": 0.01}, "lowest_empty_state_shares": {"O": 0.55, "Si": 0.02, "Hf": 0.16, "Be": 0.01, "Ga": 0.27}, "threshold_shift_V": 0.145, "largest_force_left_eV_per_angstrom": 0.072, "dopants": {"Be": {"effective_coordination_number": 2.94, "oxygen_bond_angstrom": 1.549, "share_of_its_oxygens_on_Si": 0.67, "share_of_its_oxygens_on_Hf": 0.67}, "Ga": {"effective_coordination_number": 4.15, "oxygen_bond_angstrom": 1.887, "share_of_its_oxygens_on_Si": 0.38, "share_of_its_oxygens_on_Hf": 0.67}}, "Si_O_Si_bridges": 39, "oxygens_on_one_Si": 18, "O_O_bonds": 0}, "structure_from_the_learned_potentials": {"cell_angstrom": [10.5, 10.5, 28.0], "elements": "O O O O O Si Si Si Si O Si Si O O O O O O O O Si Si O O Si Si O O O O Si O O Si Si O O Si O O Si Si Si Si O Si O O O O O O Si Si O O O Si O O O O O Si O O O O O Si O O Hf O Hf Hf Hf Hf O O O O O O O O O O O Hf O O O O O O O O O O O O O O Hf Hf Hf O O O O O Hf Hf Hf O O O O O Hf Hf Hf Hf Hf Hf O Hf O Hf Hf O O O O O Hf Hf O O Hf O O O O O O Be Ga O Ga Ga O Ga O Ga O O Be O O Ga O", "tags": "0110100111100100111001010110001111000011111110111000011100000000001110012211112111212112212221211212122112122121212112121221222211221111212221121111111111111111111", "positions_angstrom": [[1.5, 6.109, 8.534], [10.422, 2.046, 11.102], [0.033, 9.664, 12.13], [9.453, 1.032, 5.208], [8.174, 8.753, 11.208], [4.208, 8.184, 6.213], [9.647, 2.476, 6.002], [6.856, 8.32, 12.044], [9.772, 8.478, 11.356], [3.86, 9.46, 10.487], [7.315, 4.267, 9.597], [3.072, 6.487, 8.401], [7.533, 4.379, 7.904], [1.406, 5.897, 12.338], [8.498, 3.562, 5.589], [2.8, 2.696, 7.527], [2.092, 1.473, 9.712], [1.636, 3.846, 10.847], [3.728, 8.01, 12.568], [9.347, 2.106, 7.566], [7.524, 4.675, 6.318], [0.566, 4.975, 11.336], [7.769, 8.031, 7.646], [2.192, 1.596, 12.242], [6.704, 9.218, 7.676], [0.121, 6.816, 8.95], [5.755, 7.71, 11.054], [3.265, 4.152, 5.442], [8.193, 6.123, 5.933], [9.105, 8.671, 5.406], [1.488, 2.246, 10.958], [8.136, 2.887, 9.98], [9.08, 0.453, 9.702], [8.924, 1.693, 10.71], [9.963, 10.041, 5.719], [0.976, 9.902, 5.2], [5.645, 8.907, 6.491], [2.952, 1.328, 8.391], [5.905, 0.736, 10.797], [4.552, 2.79, 12.341], [5.613, 4.016, 11.86], [4.144, 7.922, 11.006], [1.803, 8.048, 15.688], [3.366, 2.003, 13.248], [9.806, 7.195, 12.411], [2.338, 2.895, 5.97], [6.966, 3.243, 12.378], [3.537, 6.83, 9.956], [5.756, 4.039, 10.218], [3.351, 7.867, 7.566], [0.69, 3.065, 5.838], [9.98, 10.101, 7.341], [4.397, 5.188, 6.081], [5.047, 10.315, 9.796], [5.936, 9.2, 9.064], [7.314, 1.876, 14.4], [5.934, 4.643, 5.878], [2.359, 10.478, 5.815], [3.961, 5.355, 7.649], [3.424, 9.337, 5.393], [2.252, 0.192, 7.447], [2.692, 1.472, 5.22], [4.458, 0.77, 8.655], [8.807, 7.499, 6.539], [10.143, 7.243, 7.403], [4.354, 6.725, 5.466], [10.268, 5.628, 10.048], [7.75, 5.519, 10.527], [8.373, 1.173, 12.178], [9.003, 0.622, 8.123], [7.481, 0.161, 7.693], [10.453, 8.136, 9.91], [3.896, 4.942, 22.372], [5.046, 3.191, 22.796], [7.732, 8.284, 18.556], [6.196, 1.246, 12.654], [8.082, 4.556, 18.727], [8.444, 1.118, 18.747], [10.296, 3.201, 22.8], [1.457, 10.25, 19.193], [4.106, 7.349, 18.791], [1.715, 3.156, 19.14], [2.604, 3.198, 22.747], [9.161, 7.563, 17.25], [5.366, 4.942, 20.982], [6.469, 3.445, 18.85], [6.134, 8.437, 17.406], [5.365, 8.444, 20.98], [10.292, 10.2, 22.795], [5.478, 0.046, 17.491], [7.85, 10.198, 22.746], [7.892, 8.448, 20.788], [5.367, 1.445, 20.978], [5.714, 10.22, 15.54], [2.601, 10.195, 22.743], [9.276, 9.86, 18.278], [7.05, 6.491, 19.086], [2.645, 1.45, 20.788], [1.374, 1.694, 16.786], [2.643, 8.449, 20.783], [3.622, 10.055, 17.934], [5.043, 10.194, 22.793], [5.04, 6.692, 22.795], [10.278, 1.744, 14.038], [4.862, 6.743, 17.05], [1.231, 10.2, 21.27], [2.418, 1.346, 18.361], [7.894, 4.946, 20.791], [10.292, 6.697, 22.796], [2.888, 7.212, 16.602], [7.849, 6.701, 22.746], [5.7, 4.994, 16.112], [6.484, 3.194, 21.271], [4.477, 9.043, 14.096], [1.234, 3.201, 21.272], [6.753, 10.25, 19.154], [4.45, 1.936, 17.601], [7.896, 1.45, 20.79], [7.344, 1.143, 17.094], [7.853, 3.198, 22.747], [9.904, 5.721, 16.025], [3.894, 8.443, 22.369], [9.144, 8.447, 22.374], [2.162, 5.025, 18.614], [6.48, 6.694, 21.271], [9.147, 4.947, 22.375], [2.6, 6.699, 22.739], [3.899, 1.444, 22.371], [1.358, 6.792, 19.204], [8.773, 3.197, 13.689], [6.482, 10.196, 21.27], [0.115, 8.449, 20.984], [0.794, 5.157, 17.188], [8.336, 5.02, 16.89], [8.025, 5.085, 14.113], [0.746, 7.121, 14.799], [9.148, 1.45, 22.375], [2.485, 8.437, 18.634], [0.117, 1.453, 20.984], [2.645, 4.944, 20.786], [1.229, 6.698, 21.267], [10.262, 3.97, 15.015], [1.016, 8.76, 16.938], [0.115, 4.948, 20.982], [5.218, 7.348, 15.025], [3.963, 4.887, 17.865], [7.248, 7.133, 13.075], [10.044, 8.838, 17.36], [9.687, 0.139, 13.381], [8.844, 9.854, 14.784], [8.399, 5.844, 12.241], [6.212, 5.84, 14.315], [9.21, 2.925, 18.79], [1.028, 2.551, 15.224], [9.735, 4.38, 12.2], [7.499, 0.351, 15.402], [4.326, 0.698, 13.531], [2.628, 9.12, 14.836], [0.652, 6.837, 13.209], [5.309, 5.253, 12.804], [2.724, 2.753, 14.496], [5.219, 3.617, 17.399], [6.268, 9.581, 12.928]]}, "structure_after_r2SCAN": {"cell_angstrom": [10.5, 10.5, 28.0], "elements": "O O O O O Si Si Si Si O Si Si O O O O O O O O Si Si O O Si Si O O O O Si O O Si Si O O Si O O Si Si Si Si O Si O O O O O O Si Si O O O Si O O O O O Si O O O O O Si O O Hf O Hf Hf Hf Hf O O O O O O O O O O O Hf O O O O O O O O O O O O O O Hf Hf Hf O O O O O Hf Hf Hf O O O O O Hf Hf Hf Hf Hf Hf O Hf O Hf Hf O O O O O Hf Hf O O Hf O O O O O O Be Ga O Ga Ga O Ga O Ga O O Be O O Ga O", "tags": "0110100111100100111001010110001111000011111110111000011100000000001110012211112111212112212221211212122112122121212112121221222211221111212221121111111111111111111", "positions_angstrom": [[1.5, 6.109, 8.534], [10.371, 1.968, 11.103], [-0.003, 9.566, 12.124], [9.453, 1.032, 5.208], [8.126, 8.708, 11.205], [4.208, 8.184, 6.213], [9.647, 2.476, 6.002], [6.81, 8.256, 12.032], [9.718, 8.404, 11.334], [3.846, 9.433, 10.468], [7.281, 4.209, 9.575], [3.072, 6.487, 8.401], [7.533, 4.379, 7.904], [1.346, 5.84, 12.215], [8.498, 3.562, 5.589], [2.8, 2.696, 7.527], [2.079, 1.418, 9.708], [1.555, 3.78, 10.761], [3.659, 7.944, 12.521], [9.347, 2.106, 7.566], [7.524, 4.675, 6.318], [0.484, 4.906, 11.242], [7.769, 8.031, 7.646], [2.119, 1.565, 12.234], [6.704, 9.218, 7.676], [0.102, 6.778, 8.924], [5.719, 7.661, 11.03], [3.265, 4.152, 5.442], [8.193, 6.123, 5.933], [9.105, 8.671, 5.406], [1.43, 2.188, 10.929], [8.103, 2.828, 9.956], [9.063, 0.396, 9.694], [8.873, 1.63, 10.697], [9.963, 10.041, 5.719], [0.976, 9.902, 5.2], [5.645, 8.907, 6.491], [2.952, 1.328, 8.391], [5.904, 0.691, 10.779], [4.502, 2.707, 12.32], [5.563, 3.926, 11.81], [4.116, 7.891, 10.975], [1.684, 7.905, 15.59], [3.31, 1.934, 13.227], [9.73, 7.107, 12.367], [2.338, 2.895, 5.97], [6.907, 3.159, 12.355], [3.525, 6.793, 9.945], [5.718, 3.943, 10.172], [3.351, 7.867, 7.566], [0.69, 3.065, 5.838], [9.98, 10.101, 7.341], [4.397, 5.188, 6.081], [5.033, 10.287, 9.777], [5.93, 9.174, 9.058], [7.259, 1.757, 14.371], [5.934, 4.643, 5.878], [2.359, 10.478, 5.815], [3.961, 5.355, 7.649], [3.424, 9.337, 5.393], [2.252, 0.192, 7.447], [2.692, 1.472, 5.22], [4.458, 0.77, 8.655], [8.807, 7.499, 6.539], [10.143, 7.243, 7.403], [4.354, 6.725, 5.466], [10.188, 5.551, 9.947], [7.681, 5.453, 10.527], [8.315, 1.101, 12.157], [9.003, 0.622, 8.123], [7.481, 0.161, 7.693], [10.416, 8.077, 9.903], [3.715, 4.718, 22.247], [4.865, 2.967, 22.672], [7.571, 8.073, 18.431], [6.121, 1.166, 12.646], [7.914, 4.34, 18.607], [8.309, 0.914, 18.657], [10.115, 2.977, 22.676], [1.287, 10.035, 19.071], [3.918, 7.061, 18.709], [1.553, 2.947, 19.016], [2.423, 2.975, 22.622], [8.987, 7.38, 17.091], [5.186, 4.719, 20.858], [6.299, 3.234, 18.731], [5.954, 8.244, 17.331], [5.185, 8.22, 20.855], [10.112, 9.976, 22.67], [5.33, -0.141, 17.416], [7.67, 9.974, 22.621], [7.712, 8.224, 20.664], [5.186, 1.222, 20.853], [5.62, 10.069, 15.474], [2.421, 9.972, 22.618], [9.111, 9.657, 18.148], [6.889, 6.276, 18.943], [2.465, 1.227, 20.663], [1.262, 1.495, 16.67], [2.463, 8.226, 20.658], [3.487, 9.837, 17.872], [4.862, 9.971, 22.668], [4.86, 6.469, 22.67], [10.203, 1.621, 13.99], [4.71, 6.531, 16.96], [1.051, 9.977, 21.145], [2.271, 1.132, 18.259], [7.714, 4.723, 20.666], [10.111, 6.473, 22.672], [2.758, 7.069, 16.509], [7.669, 6.477, 22.621], [5.601, 4.821, 16.02], [6.304, 2.971, 21.146], [4.38, 8.935, 14.064], [1.054, 2.977, 21.147], [6.604, 10.041, 19.045], [4.293, 1.729, 17.507], [7.715, 1.226, 20.665], [7.192, 0.996, 17.031], [7.672, 2.974, 22.623], [9.746, 5.58, 15.899], [3.713, 8.22, 22.244], [8.964, 8.224, 22.249], [1.998, 4.817, 18.482], [6.3, 6.471, 21.146], [8.967, 4.723, 22.25], [2.419, 6.476, 22.614], [3.718, 1.22, 22.246], [1.172, 6.579, 19.085], [8.726, 3.081, 13.617], [6.302, 9.972, 21.146], [-0.065, 8.226, 20.859], [0.659, 5.002, 17.049], [8.243, 4.789, 16.788], [7.993, 5.007, 14.079], [0.656, 6.979, 14.692], [8.967, 1.226, 22.25], [2.321, 8.215, 18.518], [-0.063, 1.23, 20.859], [2.464, 4.721, 20.661], [1.049, 6.475, 21.143], [10.202, 3.843, 14.908], [0.853, 8.576, 16.829], [-0.065, 4.725, 20.857], [5.097, 7.207, 14.962], [3.781, 4.649, 17.689], [7.182, 7.061, 13.058], [9.869, 8.662, 17.202], [9.611, 0.022, 13.352], [8.765, 9.722, 14.748], [8.337, 5.767, 12.225], [6.138, 5.739, 14.257], [9.052, 2.72, 18.711], [0.961, 2.435, 15.148], [9.678, 4.308, 12.135], [7.404, 0.212, 15.349], [4.242, 0.612, 13.501], [2.53, 9.004, 14.793], [0.586, 6.736, 13.118], [5.257, 5.174, 12.736], [2.682, 2.681, 14.488], [5.068, 3.409, 17.266], [6.199, 9.504, 12.912]]}, "run_times": ["melt and quench of 2 cells with the learned potential PET-MAD, 64 runs (163 atoms): 2,956 to 6,486 s each on 4 vCPUs (AMD EPYC).", "r²SCAN relaxation, 128 runs (163 atoms): 114 to 1,093 s each on 16 vCPUs (AMD EPYC, Intel Xeon).", "HSE06 single point, 4 runs (163 atoms): 380 to 1,127 s each on 16 vCPUs (AMD EPYC, Intel Xeon)."]}